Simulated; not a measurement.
{"material": "amorphous Al₈₂Hf₁₈ oxynitride with 36% N", "family": "amorphous high-κ oxides", "design": {"base": "Al", "second": "Hf", "second_percent": 18, "third": null, "third_percent": 0, "fourth": null, "fourth_percent": 0, "nitrogen": 36}, "nominal_atomic_percent": {"Al": 34.93, "Hf": 7.67, "N": 20.66, "O": 36.74}, "method": "One cell of this glass, which learned potentials quenched from the melt and DFT then relaxed. One cell's values scatter about the glass's. Springs kept the hot anions from pairing. So fast a quench leaves more disorder than a real glass has, and the composition may really crystallise or unmix. VASP then calculated the cells in r²SCAN+rVV10 at one k-point, without spin. A cell counts as relaxed if no force is over 0.15 eV/Å. A learned potential proposes how the ions follow a strain or a field, and directions in which it slides are pinned. That can leave one cell's modulus a fifth too high. The moduli are Voigt's averages, an upper bound. Neighbours are counted within 1.32 times the cation's usual distance to its three nearest anions, and their means are over the cations. The mean bond length averages each kind of bond's median. The formation energy is from the elements' crystals and molecules, whose runs had their own cutoff and k-meshes, with no correction. The electrons' responses are plain r²SCAN's. The spectrum is of independent electrons on a finer mesh, with the empty bands raised by HSE06's shift. Tauc's line is fitted where α is 30,000 to 200,000 per cm, and no gap is given where it ends well below the cells' lowest transitions. The index is at 633 nm, from ε∞ in a finite field, with that spectrum's dispersion.", "check_against_measurements": {"summary": "Against measurements on dense films and bulk glasses of oxides and oxynitrides, this method's mean error, and its root-mean-square error in a change, were: density 1% low and 5% (45 cases); Young's modulus 18% low and 21% (29 cases); index 1% high and 3% (34 cases); dielectric constant κ 3% low and 37% (76 cases); Tauc gap 13% low and 23% (31 cases, and 1 with no value). Over amorphous materials of all sorts, they were 1% high and 2% for 50 bond lengths, and 1% high and 13% for 53 coordination numbers. No formation energy or thermal conductivity was compared.", "properties": {"density": {"bar": "met", "least_change_taken_as_resolved": "12%"}, "Young's modulus": {"bar": "missed, with an error in a change of 21% (23% among films), against a bar of 11% and 64% for predicting no change", "least_change_taken_as_resolved": "26%"}, "refractive index": {"bar": "missed, with an error in a change of 4.1% among films, against a bar of 3.5% and 19% for predicting no change", "least_change_taken_as_resolved": "7%"}, "dielectric constant κ": {"bar": "missed, with an error in a change of 37% (45% among films), against a bar of 15% and 90% for predicting no change", "least_change_taken_as_resolved": "57%"}, "Tauc gap": {"bar": "missed, with an error in a change of 23%, against a bar of 9% and 39% for predicting no change", "least_change_taken_as_resolved": "26%"}, "mean bond length": {"bar": "missed, with an error in a change of 2.7% among films, against a bar of 2% and 22% for predicting no change", "least_change_taken_as_resolved": "4%"}, "mean coordination number": {"bar": "missed, with an error in a change of 13% (15% among films), against a bar of 10% and 69% for predicting no change", "least_change_taken_as_resolved": "17%"}}}, "atoms_in_the_cell": {"Al": 36, "Hf": 7, "N": 20, "O": 38}, "density_g_per_cm3": 4.625, "youngs_modulus_gpa": 187.805, "mean_coordination": 4.558, "mean_bond_length_angstrom": 1.901, "formation_energy_ev_per_atom": -2.594, "bulk_modulus_gpa": 142.697, "shear_modulus_gpa": 73.324, "failures": [], "structure_from_the_learned_potential": {"cubic_cell_side_angstrom": 10.369, "positions_angstrom": {"Al": [[4.632, 6.335, 8.047], [2.867, 1.076, 9.575], [8.558, 9.217, 7.49], [6.582, 1.083, 2.071], [10.111, 0.506, 9.385], [5.351, 5.034, 5.829], [9.412, 0.952, 2.178], [3.623, 0.918, 2.343], [6.115, 2.3, 6.847], [1.377, 9.837, 1.155], [3.042, 4.415, 3.641], [9.351, 0.429, 5.108], [7.181, 8.786, 0.193], [0.761, 5.174, 7.298], [1.265, 0.251, 7.116], [8.856, 6.31, 0.609], [5.372, 9.606, 8.169], [4.903, 6.494, 0.399], [7.173, 7.266, 8.184], [5.041, 7.817, 5.3], [1.234, 8.462, 8.41], [3.454, 10.28, 5.866], [9.725, 3.34, 9.727], [1.822, 5.699, 1.083], [3.194, 3.021, 7.381], [3.623, 8.716, 10.263], [6.457, 10.327, 5.118], [0.556, 5.083, 4.215], [8.86, 3.862, 1.822], [7.139, 1.291, 9.523], [1.566, 2.611, 1.614], [0.314, 8.787, 4.07], [5.102, 8.781, 2.554], [9.12, 2.682, 7.349], [2.444, 7.442, 3.205], [2.394, 7.465, 6.358]], "Hf": [[6.227, 5.753, 3.034], [7.907, 8.472, 2.957], [8.21, 6.363, 5.481], [8.145, 3.046, 4.448], [6.886, 4.565, 8.966], [1.645, 1.913, 4.617], [4.472, 3.465, 0.327]], "N": [[7.084, 4.725, 4.757], [2.599, 1.503, 6.445], [4.034, 6.588, 6.3], [9.628, 2.152, 5.68], [4.945, 5.091, 9.431], [8.914, 1.801, 8.985], [2.353, 1.079, 0.974], [10.199, 9.617, 8.064], [7.175, 0.191, 0.618], [6.421, 5.91, 7.224], [7.15, 9.023, 8.665], [6.301, 9.995, 3.308], [4.783, 7.763, 9.175], [2.437, 9.161, 7.069], [5.138, 9.518, 6.153], [9.221, 9.992, 3.453], [8.024, 2.266, 2.507], [6.073, 7.617, 1.512], [1.863, 5.699, 2.972], [6.66, 7.378, 4.411]], "O": [[4.816, 3.48, 6.663], [4.086, 7.896, 3.731], [0.642, 10.235, 5.32], [5.021, 5.018, 1.599], [1.347, 8.747, 2.56], [0.551, 1.632, 2.914], [1.247, 6.86, 7.666], [8.593, 7.487, 7.092], [1.816, 8.888, 10.047], [8.636, 8.056, 1.063], [7.68, 6.406, 9.607], [6.601, 1.742, 5.241], [10.14, 5.437, 5.786], [10.01, 4.063, 8.14], [9.654, 4.149, 3.442], [2.837, 2.745, 3.003], [3.904, 9.551, 1.552], [7.466, 3.344, 7.321], [3.172, 6.96, 0.897], [5.019, 1.908, 1.805], [6.304, 2.836, 9.93], [8.046, 9.997, 5.988], [4.61, 4.907, 4.182], [10.148, 0.137, 0.741], [8.434, 4.282, 0.055], [3.175, 0.422, 4.076], [1.789, 3.927, 4.882], [1.585, 7.67, 4.802], [6.124, 0.997, 8.01], [9.36, 7.467, 4.118], [3.65, 2.544, 9.048], [2.273, 4.436, 7.514], [8.01, 5.529, 2.067], [1.296, 1.17, 8.763], [10.344, 3.074, 0.955], [4.061, 10.209, 9.277], [0.206, 5.977, 0.479], [2.457, 4.03, 0.764]]}}, "structure_relaxed_by_dft": {"cubic_cell_side_angstrom": 10.373, "positions_angstrom": {"Al": [[4.671, 6.343, 8.045], [2.863, 1.084, 9.578], [8.559, 9.228, 7.492], [6.586, 1.08, 2.072], [10.115, 0.511, 9.396], [5.357, 5.02, 5.821], [9.425, 0.962, 2.189], [3.626, 0.916, 2.341], [6.117, 2.285, 6.841], [1.384, 9.841, 1.164], [3.037, 4.419, 3.628], [9.354, 0.431, 5.112], [7.172, 8.787, 0.192], [0.738, 5.18, 7.315], [1.268, 0.255, 7.123], [8.861, 6.316, 0.611], [5.369, 9.597, 8.181], [4.912, 6.494, 0.381], [7.208, 7.258, 8.184], [5.044, 7.815, 5.296], [1.231, 8.468, 8.41], [3.449, 10.273, 5.865], [9.72, 3.351, 9.748], [1.826, 5.705, 1.077], [3.193, 3.02, 7.379], [3.618, 8.714, 10.263], [6.455, 10.326, 5.117], [0.555, 5.098, 4.221], [8.863, 3.87, 1.841], [7.139, 1.295, 9.524], [1.568, 2.614, 1.622], [0.314, 8.797, 4.084], [5.101, 8.783, 2.543], [9.125, 2.689, 7.357], [2.437, 7.447, 3.224], [2.401, 7.455, 6.374]], "Hf": [[6.216, 5.761, 3.027], [7.92, 8.473, 2.959], [8.204, 6.367, 5.496], [8.143, 3.055, 4.463], [6.905, 4.553, 8.963], [1.649, 1.92, 4.619], [4.475, 3.463, 0.321]], "N": [[7.065, 4.726, 4.758], [2.607, 1.495, 6.452], [4.048, 6.584, 6.305], [9.646, 2.156, 5.687], [4.971, 5.095, 9.428], [8.916, 1.813, 8.996], [2.357, 1.087, 0.973], [10.204, 9.627, 8.069], [7.173, 0.191, 0.61], [6.446, 5.912, 7.217], [7.152, 9.014, 8.669], [6.301, 9.996, 3.303], [4.794, 7.777, 9.173], [2.427, 9.159, 7.075], [5.137, 9.516, 6.156], [9.224, 10.002, 3.457], [8.026, 2.27, 2.522], [6.077, 7.62, 1.503], [1.855, 5.708, 2.964], [6.669, 7.388, 4.414]], "O": [[4.818, 3.47, 6.66], [4.092, 7.888, 3.722], [0.642, 10.238, 5.326], [5.036, 5.019, 1.581], [1.352, 8.757, 2.575], [0.555, 1.641, 2.925], [1.241, 6.857, 7.684], [8.611, 7.5, 7.09], [1.812, 8.898, 10.05], [8.639, 8.058, 1.054], [7.72, 6.388, 9.594], [6.612, 1.737, 5.232], [10.133, 5.435, 5.797], [9.977, 4.092, 8.161], [9.655, 4.162, 3.455], [2.843, 2.746, 3.006], [3.898, 9.549, 1.546], [7.467, 3.335, 7.3], [3.177, 6.955, 0.866], [5.024, 1.905, 1.801], [6.302, 2.834, 9.922], [8.046, 9.999, 5.983], [4.597, 4.928, 4.176], [10.162, 0.15, 0.749], [8.414, 4.267, 0.083], [3.183, 0.429, 4.074], [1.789, 3.938, 4.873], [1.583, 7.665, 4.817], [6.132, 0.988, 8.011], [9.366, 7.483, 4.132], [3.646, 2.553, 9.049], [2.238, 4.413, 7.511], [8.021, 5.552, 2.082], [1.293, 1.174, 8.767], [10.348, 3.081, 0.97], [4.056, 10.218, 9.282], [0.203, 5.966, 0.468], [2.463, 4.035, 0.776]]}}, "run_times": ["melt and quench on the learned potential PET-MAD-S 1.6 (with VASP's single points, to correct its pressure), 6 runs (96 to 101 atoms): 5,353 to 6,834 s each on 4 vCPUs (AMD EPYC).", "r²SCAN+rVV10 relaxation in VASP, 6 runs (96 to 101 atoms): 257 to 430 s each on 16 vCPUs (AMD EPYC, Intel Xeon).", "r²SCAN response to a field in VASP, 4 runs (96 to 101 atoms): 538 to 1,057 s each on 16 vCPUs (AMD EPYC).", "r²SCAN+rVV10 force constants in VASP, 4 runs (96 to 101 atoms): 401 to 855 s each on 16 vCPUs (AMD EPYC, Intel Xeon).", "r²SCAN+rVV10 elastic constants in VASP, 6 runs (96 to 101 atoms): 590 to 1,355 s each on 16 vCPUs (AMD EPYC, Intel Xeon).", "HSE06 levels in VASP, 4 runs (96 to 101 atoms): 133 to 238 s each on 16 vCPUs (AMD EPYC).", "r²SCAN optical spectrum in VASP, 4 runs (96 to 101 atoms): 342 to 1,215 s each on 16 vCPUs (AMD EPYC)."]}